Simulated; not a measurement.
{"title": "Diffusion of La through Ti₂AlC, by Al vacancies", "series": ["Guests in Ti₂AlC, on the Al site", "La in conducting carbides, on a metal's site"], "method": "Plane-wave PAW DFT in our DFT code, in a neutral periodic cell of the ideal crystal, of fixed size, at 0 K, with no zero-point energy or spin–orbit coupling. The learned potential PET-OMat-S 1.0 proposed starting structures, and gives none of the values. r²SCAN relaxed them with quicker settings: a 2×2×2 k-mesh, a smearing of 0.2 eV, coarser grids, larger cores for a host's late metals, and plane waves that fade out around 390 eV. r²SCAN's energies are single points at those structures, on a 6×6×5 mesh (interpolated from a coarser one) with that cutoff at 390 eV and a search for lower electronic and magnetic states, and are extrapolated from a smearing of 0.1 eV to none. PBEsol, RPBE and optB86b-vdW gave single points on the coarse mesh, with spin only where r²SCAN has moments and with those structures stretched to each one's own lattice, and take r²SCAN's correction for the mesh.", "search": "The potential found 7 forms and tried 37 paths between them. r²SCAN then made 5 relaxations, screened the saddles that could matter by single points, and made 3 climbing-image elastic bands, from bent starts. No saddle's vibrations were calculated. The search allows one vacancy, within 6.1 Å of the guest, and at most one host atom on a wrong site, so it leaves out clusters of vacancies. This is diffusion through the perfect lattice, while in a real film grain boundaries are often much faster.", "definitions": "The migration barrier is the highest saddle of the lowest path found on which the guest can travel without end, over the defect's lowest form. The pair has to travel as a whole, so the vacancy must also get round the guest, or leave it and come back. A binding energy is positive where the two attract. The activation energies are the highest saddle over the lone guest on its site, with and without the cost of making the vacancy, and hold at low temperature while few guests are paired. But where a vacancy costs less than the binding energy, most guests on these sites are paired in equilibrium, so the one with equilibrium vacancies counts from the pair, and equals the migration barrier. Clusters aren't allowed for. A guest that prefers another sort of site has to pay that difference too. A removed host atom joins its own pure element (hexagonal close-packed Ti; face-centred cubic Al; diamond), so energies for different sites aren't for one equilibrium. A relaxation volume is by how much the defect would swell the crystal at a fixed shape (which the bulk modulus also assumes), and directions are on the conventional cell's three axes.", "known_errors": "Against measurements, the main method's activation energies with equilibrium vacancies, taken at a pure element's chemical potential or midway between the two and not at these records' narrower limits, were 51% off on average (2.25 eV, and at worst 101% too high, for Mo in MoSi₂) for 10 cases in TiC, ZrC, NbC, NiAl, MoSi₂, TiSi₂, CoSi₂ and TiN, and 9 were too high. That misses our mark for the values. The other functionals erred alike. The cell's size and the search's limits explain a part. The rest, which wasn't tested, is probably that real samples are off stoichiometry, and diffuse by clusters of defects or along boundaries. So diffusion in a real film may be many decades faster. The barrier wasn't checked apart from the other terms. In tests, a final mesh 1.6 times as dense moved 9 barriers by 0.01 eV on average (0.4% of their size, and 0.03 eV at most), and 21 vacancies' formation energies by 0.03 eV on average (1.4% of their size, and 0.13 eV at most). Cells of twice the size moved 14 barriers by 0.09 eV on average (3.0% of their size, and 0.39 eV at most), and 12 vacancies' formation energies by 0.07 eV on average (2.3% of their size, and 0.29 eV at most). VASP in our DFT code's place moved 7 barriers by 0.01 eV on average (0.3% of their size, and 0.02 eV at most), and 4 vacancies' formation energies by 0.01 eV on average (0.3% of their size, and 0.02 eV at most). The search can miss a lower path or form. Of 53 routes that a test searched again, twice as hard and with other potentials, 4 ended with a saddle or a resting form over 0.1 eV lower, and 2 with one that much higher, by up to 23% of the barrier. Binding energies are less sure in proportion. The denser mesh moved 7 of them by 0.03 eV on average (9% of their size, and 0.06 eV at most), and the larger cells moved 10 by 0.04 eV (10%, and 0.14 eV at most).", "host": {"name": "Ti₂AlC", "structure": "layered MAX phase", "space_group": "P6_3/mmc (194)", "r²SCAN lattice constants, Å": [3.055, 3.055, 13.717], "r²SCAN bulk modulus, GPa": 147, "supercell": "128 sites, at least 12.22 Å from their images", "formation energy, eV per atom": {"r²SCAN": -0.83, "PBEsol": -0.77, "RPBE": -0.74, "optB86b-vdW": -0.77}, "r²SCAN mean Bader charges, e": {"Ti": 1.45, "Al": -0.82, "C": -2.07}}, "values": {"migration barrier, eV": {"r²SCAN": 0.65, "PBEsol": 0.66, "RPBE": 0.61, "optB86b-vdW": 0.62}, "vacancy's formation energy, eV": {"against pure Al": {"r²SCAN": 3.05, "PBEsol": 3.01, "RPBE": 2.76, "optB86b-vdW": 3.0}}, "activation energy with equilibrium vacancies, eV": {"against pure Al": {"r²SCAN": 3.31, "PBEsol": 3.35, "RPBE": 3.09, "optB86b-vdW": 3.31}}, "binding energy of the lowest pair, eV": {"r²SCAN": 0.38, "PBEsol": 0.32, "RPBE": 0.29, "optB86b-vdW": 0.3}, "activation energy at a fixed concentration of vacancies, eV": {"r²SCAN": 0.27, "PBEsol": 0.34, "RPBE": 0.33, "optB86b-vdW": 0.31}, "r²SCAN binding energy of a pair 5.29 Å apart, partly with the quicker settings, eV": -0.09, "the path's highest hop that moves the guest": {"in which": "the guest moves 1.66 Å", "its top over the lowest pair, eV": {"r²SCAN": 0.16, "PBEsol": 0.14, "RPBE": 0.13, "optB86b-vdW": 0.13}}, "directions": "That barrier is for travel within the (0 0 1) plane or any equivalent. No way in all three dimensions was established. A vacancy that goes further than 6.1 Å from the guest wasn't tried, and might open more directions at that barrier.", "agreement": "r²SCAN, PBEsol, RPBE and optB86b-vdW put the migration barrier from 0.61 to 0.66 eV, a spread of 8% of r²SCAN's value."}, "rates": {"about": "Each is log₁₀ of a rate in s⁻¹, as ν exp(−E/kT) with that functional's energy. ν is 3.6 THz, the frequency in a sine-shaped well of the limiting hop's r²SCAN height, length and mass. That leaves out the entropy and the number of equivalent hops, which can add two or more decades, and an error of 0.1 eV is 0.75 decades at 400 °C.", "one pair's passages over the highest saddle": {"100 °C": {"r²SCAN": 3.8, "PBEsol": 3.7, "RPBE": 4.3, "optB86b-vdW": 4.2}, "400 °C": {"r²SCAN": 7.7, "PBEsol": 7.6, "RPBE": 8.0, "optB86b-vdW": 7.9}, "800 °C": {"r²SCAN": 9.5, "PBEsol": 9.5, "RPBE": 9.7, "optB86b-vdW": 9.7}}}, "the lowest form, in r²SCAN": {"form": "The guest lies off the sites, 0.73 Å from the nearest. Empty sites: Al (0.7 Å from the guest), Al (2.4 Å from the guest).", "guest's nearest atoms' distances, Å": {"Ti": [2.63, 2.64, 3.14, 3.14, 3.28, 3.28], "Al": [3.07, 3.17, 3.37]}, "guest's Bader charge, e": 0.13, "guest's Bader volume, Å³": 27.6, "guest's moment, μB": 0.0, "relaxation volume, Å³": 9.5, "atoms around the guest (x y z from it, Å)": "Ti 1.03 -0.35 -2.40; Ti 1.03 -0.35 2.40; Al 2.99 0.68 0.00; Ti -2.06 -0.39 -2.34; Ti -2.06 -0.39 2.34; Al -2.22 -2.27 0.00; Ti -0.52 2.26 -2.32; Ti -0.52 2.26 2.32; Al 0.99 3.23 0.00"}, "the highest saddle, in r²SCAN": {"on a hop in which": "an atom of Al moves 3.09 Å", "that atom's nearest atoms' distances, Å": {"Al": [2.6, 3.04], "Ti": [2.7, 2.7, 2.91, 2.91, 3.22, 3.22]}, "guest's nearest atoms' distances, Å": {"Ti": [2.63, 2.63, 3.14, 3.14, 3.29, 3.29], "Al": [3.09, 3.18, 3.37, 3.41]}, "guest's Bader charge, e": 0.18, "guest's Bader volume, Å³": 26.3, "guest's moment, μB": 0.0, "relaxation volume, Å³": 11.6, "atoms around the guest (x y z from it, Å)": "Ti 1.04 -0.36 2.39; Ti 1.04 -0.36 -2.39; Al 3.00 0.72 0.00; Ti -2.06 -0.38 2.35; Ti -2.06 -0.38 -2.35; Al -2.15 -2.34 0.00; Ti -0.51 2.27 2.33; Ti -0.51 2.27 -2.33; Al 0.97 3.22 0.00; Al 0.73 -3.34 0.00"}, "path": {"about": "Energies here are r²SCAN's with the quicker settings, over form A, which is the lowest with the final ones. These hops can be repeated without end, and each round advances the guest by 2.65 Å along [1 -1 0] on average.", "forms": {"A": {"energy, eV": 0.0, "form": "The guest lies off the sites, 0.73 Å from the nearest. Empty sites: Al (0.7 Å from the guest), Al (2.4 Å from the guest)."}, "B": {"energy, eV": 0.5, "form": "The guest is on a site of Al, 0.03 Å from its centre. Empty site: Al (5.3 Å from the guest)."}}, "hops": [{"from": "A", "to": "B", "in which": "an atom of Al moves 3.09 Å", "top, eV": 0.69}, {"from": "B", "to": "A", "in which": "an atom of Al moves 3.09 Å", "top, eV": 0.69}, {"from": "A", "to": "A", "in which": "an atom of Al moves 3.84 Å", "top, eV": 0.69}, {"from": "A", "to": "A", "in which": "the guest moves 1.66 Å", "top, eV": 0.19}]}, "run_times": ["r²SCAN relaxation of the perfect supercell, in our DFT code (128 atoms): 74 s on 16 vCPUs (AMD EPYC).", "r²SCAN single points at the full cutoff, on the fine mesh with a search for lower electronic states, and on the coarse mesh, in our DFT code, 2 runs (127 to 128 atoms): 352 to 357 s each on 32 vCPUs (AMD EPYC).", "single points in PBEsol, RPBE, optB86b-vdW, in our DFT code, 2 runs (127 to 128 atoms): 167 to 175 s each on 8 vCPUs (AMD EPYC).", "relaxations of a reference crystal or molecule in each functional, in our DFT code, 10 runs (1 to 8 atoms): 4 to 49 s each on 8 vCPUs (AMD EPYC, Intel Xeon).", "a search for forms and paths with the learned potential PET-OMat-S 1.0, which only proposes structures (127 atoms): 494 s on 8 vCPUs (AMD EPYC).", "a stretch of the search for the lowest path, which is many r²SCAN relaxations and elastic bands, in our DFT code (127 atoms): 110 s on one H100.", "r²SCAN single points at the full cutoff, on the fine mesh with a search for lower electronic states, and on the coarse mesh, in our DFT code, 5 runs (127 to 128 atoms): 34 to 88 s each on one H100.", "single points in PBEsol, RPBE, optB86b-vdW, in our DFT code, 2 runs (127 to 128 atoms): 11 to 61 s each on one H100.", "a search for single sites' forms with the learned potential PET-OMat-S 1.0, which only proposes structures, 2 runs (127 to 128 atoms): 70 to 171 s each on 4 vCPUs (AMD EPYC, Intel Xeon).", "r²SCAN relaxations of one site, in our DFT code, 2 runs (127 to 128 atoms): 98 to 152 s each on 8 vCPUs (AMD EPYC, Intel Xeon Platinum 8488C)."]}